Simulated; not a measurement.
{"molecule": "SiMe2(NHSiMe3)", "what": "The cross section and rate for the ionisation of dimethyl(trimethylsilylamido)silicon by electrons, with its polarisability, in the gas", "formula": "C5H16NSi2", "ligands": {"Me": "methyl", "NHSiMe3": "trimethylsilylamido"}, "about": "Each species is calculated as one molecule in vacuum, in its lowest form found. Molecules are chosen to fill series, and some have never been made.", "series": ["The ions of SiMe2X, in the gas", "The ions of SiMeₙ(NHSiMe3), in the gas"], "method": {"structure": "The lowest form found of the neutral, a doublet, from starts that the learned potential OrbMol-v2 proposed. It was relaxed in ωB97X-D3(BJ), in PySCF.", "cross_section": "The binary-encounter-Bethe (BEB) model of Kim and Rudd (Phys. Rev. A 50, 3954), a formula with no fitted constant, on the binding and kinetic energies of Hartree–Fock orbitals from PySCF 2.15.1. Those are in def2-TZVP. The level with the largest share (97%) of the orbital that ωB97X-D3(BJ)'s ion lacks is moved to ωB97M-V's vertical ionisation energy, as is any that lies above that, and the others keep Hartree–Fock's energies, which are often too deep. The rates depend strongly on those levels, so they're rougher than the peak. It's the total over all the ions that a collision gives, but leaves out excitation followed by autoionisation. Orbitals of like energies are listed together. Atoms beyond Ne have that basis uncontracted, and SBKJC core potentials, after Huo and Kim (Chem. Phys. Lett. 319, 576). Ionisation from those cores is left out.", "on_G₀W₀'s_levels": "The same sum, on ωB97X-D3(BJ)'s orbitals in that basis, with their binding energies from PySCF's G₀W₀ (density-fitted, by analytic continuation), and with no level moved. Each estimates a band of the photoelectron spectrum, without spin–orbit coupling, though beyond about 20 eV a real band often breaks up into satellites. Levels that DFT puts deeper than 40 eV only keep DFT's energies, and are marked so. A level's make-up is Löwdin's, in the free atoms' orbitals. Each spin has levels of its own, which only roughly stand for the ion's multiplets.", "dipole_and_polarisability": "ωB97M-V without its VV10 term, in PySCF, with all electrons in x2c-TZVPPall and diffuse functions. The polarisability is the electronic part alone, from the dipole in small static fields."}, "checks_against_measurements": ["On 13 measured peak cross sections of main-group molecules (etchants, CO2 and halides of Si, Ga, Ge and Sn), BEB on Hartree–Fock's levels is off by a mean of 1.54 Å² (20.6%), and it misses the limits that were set beforehand (20% in values, 50% in their differences, and 85% of those with the right sign). Its mean signed error is -9.8%, and its largest is 3.71 Å². Its differences between related molecules are 38% off, and 10 of the 11 that are clearly not zero have the right sign. On those 13, BEB on G₀W₀'s levels is off by 22.7%, and misses the limits too. On 7 more (alcohols, oxides of nitrogen and C2H2), which are too few to judge, the two are off by 12.5% and 20.6%, or 16.1% and 19.5% with a rough value for SiMe4.", "The rates, and the cross sections away from the peak, aren't checked.", "On 240 measured photoelectron bands up to 20 eV, of 50 small closed-shell molecules with no metal (matched in order), G₀W₀ is off by a mean of 0.24 eV (1.6%) and at most 1.0 eV, which passes the limit of 3% that was set beforehand. On 58 measured first bands of closed shells, many with heavy atoms, G₀W₀ is off by a mean of 0.15 eV (1.3%) and at most 0.5 eV, which passes the limit of 3% that was set beforehand. Radicals' aren't checked.", "On 16 measured polarisabilities (of hydrides, halides, three metallocenes and OsO4), ωB97M-V is off by a mean of 0.31 Å³ (3.6%), which passes the limit of 6% that was set beforehand, as do its trends. It had no case like this one, so this counts as unchecked."], "vertical_ionisation_energy_eV": {"ωB97M-V": 6.48, "PBE0-D3(BJ)": 6.61, "r²SCAN-D4": 6.61, "B2GP-PLYP-D3(BJ)": 6.56, "CCSD(T)": 6.6}, "Hartree–Fock_orbitals_[binding_eV,kinetic_eV,electrons]": [[7.7, 23.2, 1, "moved to the ionisation energy"], [10.4, 36.2, 1], [11.0, 32.7, 1], [11.6, 29.4, 3], [11.8, 29.2, 1], [12.2, 29.8, 1], [12.5, 31.6, 1], [12.8, 32.4, 1], [13.1, 33.0, 1], [14.4, 27.2, 7], [14.7, 25.6, 5], [15.1, 24.2, 5], [15.4, 23.4, 3], [15.8, 22.6, 2], [17.8, 28.6, 2], [18.1, 25.2, 2], [25.0, 33.0, 6], [25.9, 30.2, 4], [30.4, 45.5, 2], [304.7, 435.9, 10], [422.2, 601.8, 2]], "BEB_cross_section_Å²": {"8 eV": 0.351, "10 eV": 0.777, "12 eV": 1.32, "15 eV": 3.14, "20 eV": 8.53, "30 eV": 16.1, "50 eV": 22.1, "70 eV": 23.2, "100 eV": 22.3, "200 eV": 17.3, "500 eV": 9.98, "1000 eV": 6.0}, "its_peak": {"eV": 70, "Å²": 23.2}, "BEB_rate_coefficient_for_Maxwellian_electrons_m³_per_s": {"kT = 2 eV": {"value": 1.1e-15, "with_the_methods'_highest_and_lowest_ionisation_energies": [9.9e-16, 1.1e-15]}, "kT = 3 eV": {"value": 5.9e-15, "with_the_methods'_highest_and_lowest_ionisation_energies": [5.7e-15, 5.9e-15]}, "kT = 5 eV": {"value": 3.3e-14, "with_the_methods'_highest_and_lowest_ionisation_energies": [3.2e-14, 3.3e-14]}, "kT = 10 eV": {"value": 1.6e-13, "with_the_methods'_highest_and_lowest_ionisation_energies": [1.6e-13, 1.6e-13]}}, "on_G₀W₀'s_levels": {"G₀W₀_levels_[binding_eV,kinetic_eV,electrons,make-up]": [[7.0, 23.7, 1, "50% Si 3p"], [9.6, 36.8, 1, "57% N 2p, 27% C 2p"], [10.0, 34.5, 1, "40% N 2p, 37% C 2p"], [10.8, 30.3, 3, "66% C 2p"], [11.0, 30.1, 1, "66% C 2p"], [11.3, 30.6, 2, "42% C 2p, 28% N 2p"], [11.9, 33.6, 2, "40% C 2p, 33% N 2p"], [13.4, 28.8, 4, "53% C 2p, 33% H 1s"], [13.7, 26.6, 6, "59% C 2p, 36% H 1s"], [14.0, 25.7, 4, "59% C 2p, 35% H 1s"], [14.4, 23.8, 6, "57% C 2p, 32% H 1s"], [14.8, 22.7, 2, "56% C 2p, 26% H 1s"], [16.3, 27.6, 3, "43% N 2p, 21% C 2p"], [16.5, 24.6, 1, "36% N 2p, 27% C 2p"], [22.0, 33.9, 6, "52% C 2s, 37% H 1s"], [22.7, 30.8, 4, "48% C 2s, 33% H 1s"], [25.9, 45.4, 2, "58% N 2s"], [278.8, 435.5, 10, "99% C 1s", "DFT's"], [391.1, 601.3, 2, "100% N 1s", "DFT's"]], "BEB_cross_section_Å²": {"8 eV": 0.2, "10 eV": 0.604, "12 eV": 1.5, "15 eV": 4.15, "20 eV": 10.4, "30 eV": 18.8, "50 eV": 25.0, "70 eV": 25.9, "100 eV": 24.7, "200 eV": 19.0, "500 eV": 10.9, "1000 eV": 6.53}, "its_peak": {"eV": 68, "Å²": 25.9}, "BEB_rate_coefficient_for_Maxwellian_electrons_m³_per_s": {"kT = 2 eV": 1e-15, "kT = 3 eV": 6.6e-15, "kT = 5 eV": 3.9e-14, "kT = 10 eV": 1.9e-13}, "agreement": "Its first level, at 6.96 eV, is 7% above ωB97M-V's vertical ionisation energy. Its peak is 12% above that on Hartree–Fock's levels, and its rate at kT = 3 eV is 11% above theirs."}, "in_ωB97M-V": {"dipole_moment_D": 0.86, "mean_polarisability_Å³": 19.3}, "atoms_in_ωB97X-D3(BJ)_Å": "Si 0.000 0.000 0.000; C 1.234 0.731 -1.218; H 0.751 0.953 -2.182; H 1.654 1.670 -0.816; H 2.068 0.039 -1.413; C -1.372 1.238 0.352; H -0.947 2.174 0.755; H -2.106 0.854 1.076; H -1.913 1.477 -0.577; C 1.519 -1.428 4.093; Si 0.195 -0.575 3.083; C -0.218 1.076 3.859; C -1.352 -1.627 3.036; N 0.831 -0.361 1.476; H 1.178 -1.583 5.129; H 2.442 -0.827 4.133; H 1.771 -2.415 3.672; H 0.673 1.724 3.902; H -0.592 0.941 4.888; H -0.993 1.607 3.287; H -1.134 -2.625 2.625; H -2.133 -1.171 2.407; H -1.771 -1.755 4.047; H 1.778 -0.696 1.354", "run_times": ["ωB97X-D3(BJ) relaxations of a neutral species, with its vibrations, and its single points in four functionals and with spin–orbit coupling, and its ions at that structure, its Hartree–Fock orbitals and its dipole in small fields, in PySCF (24 atoms): 1,866 s on 8 vCPUs (AMD EPYC).", "ωB97X-D3(BJ) single points of a neutral and its cation, with the neutral's Hartree–Fock orbitals and G0W0 levels, in PySCF (24 atoms): 314 s on 8 vCPUs (Intel Xeon)."]}